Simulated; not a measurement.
{"formula": "Ba2MgH6", "space_group": "P-3m1", "property": "Seebeck coefficient against doping and temperature", "of": {"carriers": "electrons"}, "method": {"name": "Boltzmann equation at a constant relaxation time, on HSE06's bands with spin–orbit coupling, as our own script fitted them to its levels and r²SCAN's", "program": "The DFT code and BoltzTraP2 26.3.1", "known_error": "In our only tests with gaps over 1 eV in r²SCAN, on three oxides and TiCoSb, whose gaps reach 2.2 eV, it fell short of all 14 measured coefficients, typically by a third."}, "notes": ["BoltzTraP2 interpolated the bands from 328 k-points that symmetry leaves distinct, and misses further points near the edges by about 1 meV.", "Each mass is that of one parabolic band with as many electrons and the same conductivity or Seebeck coefficient.", "The values without an axis are for grains of all orientations side by side.", "While one sign of carrier conducts, the coefficient depends on how the relaxation time changes with energy, and not on its length. The second set of values has scattering in proportion to the density of states, which in doped crystals missed measurements by more, nearly always falling short, and sometimes had the wrong sign.", "Doping only moves the Fermi level in the static crystal's bands, which is crude at 10²¹ per cm³. Phonon drag and polarons are left out, and whether the crystal can be so doped or so heated isn't calculated.", "The remaining notes are on the crystal's structure and ground state.", "The gap in r²SCAN is typically 20 to 30% too narrow, by our tests."], "values": {"net_doping_per_cm3": [1e+18, 1e+19, 1e+20, 1e+21], "seebeck_coefficient_microvolt_per_K": {"300 K": [-485, -293, -135, -55], "600 K": [-616, -420, -238, -99], "900 K": [-689, -492, -300, -132]}, "seebeck_coefficient_with_scattering_by_density_of_states_microvolt_per_K": {"300 K": [-383, -203, -69, -29], "600 K": [-509, -314, -141, -49], "900 K": [-584, -387, -201, -68]}, "seebeck_coefficient_by_axis_microvolt_per_K": {"a": {"300 K": [-471, -282, -137, -57], "600 K": [-620, -424, -245, -103], "900 K": [-696, -498, -307, -136]}, "c": {"300 K": [-500, -305, -133, -52], "600 K": [-613, -416, -230, -95], "900 K": [-682, -484, -292, -128]}}, "conductivity_over_relaxation_time_1e18_per_ohm_m_s": {"300 K": [0.069, 0.69, 6.8, 63], "600 K": [0.067, 0.67, 6.6, 61], "900 K": [0.063, 0.63, 6.2, 56]}, "conductivity_over_relaxation_time_by_axis_1e18_per_ohm_m_s": {"a": {"300 K": [0.055, 0.54, 5.0, 52], "600 K": [0.051, 0.51, 5.1, 50], "900 K": [0.05, 0.5, 4.9, 47]}, "c": {"300 K": [0.097, 1.0, 10, 85], "600 K": [0.097, 0.97, 9.6, 81], "900 K": [0.089, 0.89, 8.7, 76]}}, "fermi_level_above_the_conduction_band_bottom_eV": {"300 K": [-0.07, 0.0, 0.09, 0.27], "600 K": [-0.21, -0.09, 0.05, 0.26], "900 K": [-0.38, -0.21, -0.02, 0.23]}, "conductivity_mass_in_electron_masses": {"300 K": [0.41, 0.41, 0.41, 0.45], "600 K": [0.42, 0.42, 0.43, 0.46], "900 K": [0.45, 0.45, 0.46, 0.5]}, "seebeck_mass_in_electron_masses": {"300 K": [0.94, 0.96, 1.1, 1.9], "600 K": [1.3, 1.3, 1.4, 1.8], "900 K": [1.5, 1.5, 1.6, 1.7]}, "highest_power_factor_over_relaxation_time_1e10_W_per_m_K2_s": {"300 K": 21, "600 K": 62, "900 K": 100}, "doping_at_that_power_factor_per_cm3": {"300 K": 6e+20, "600 K": 7e+20, "900 K": 8e+20}, "seebeck_coefficient_at_that_power_factor_microvolt_per_K": {"300 K": -75, "600 K": -119, "900 K": -148}, "with_a_coefficient_of_at_least_100_microvolt_per_K": {"highest_power_factor_over_relaxation_time_1e10_W_per_m_K2_s": {"300 K": 17}, "doping_at_that_power_factor_per_cm3": {"300 K": 3e+20}, "seebeck_coefficient_at_that_power_factor_microvolt_per_K": {"300 K": -100}}, "gap_of_these_bands_eV": 3.88}, "structure": {"cell": {"a": 5.694, "c": 4.519}, "sites": [["Ba", "2d", "1/3", "2/3", 0.2672], ["Mg", "1a", 0, 0, 0], ["H", "6i", 0.171, 0.829, 0.7751]], "relaxed_in": "r²SCAN", "starting_structure": "a calculated one from the Materials Project"}, "ground_state": {"method": "r²SCAN", "program": "dft", "energy_above_hull_meV_per_atom": 0, "magnetic_order": "none"}, "notes_on_the_results": {"notes": ["The bands are r²SCAN's, corrected by a fit to HSE06's own levels at 60 k-points. Near the edges the fit misses a point that is left out of it by about 2 meV, on average.", "The bands have a gap of 3.88 eV, against a gap of 3.43 eV in r²SCAN with spin–orbit coupling.", "Within 0.3 eV of their bottom, the conduction bands have minima at Γ (one valley), at K (2 valleys, 0.03 eV higher) and at a point near k = (0, 0.47, 0.35) (6 valleys, 0.15 eV higher). Here k is in the reciprocal axes of the conventional cell. Valleys with a barrier of under 15 meV between them count as one.", "The highest power factor is sought among the dopings of 10¹⁷ to 10²¹ per cm³ that give the coefficient the carriers' own sign, and leave the Fermi level within 0.5 eV of the gap. At 300 K its coefficient is under 100 μV/K in size, so the carriers' own conduction of heat would leave a poor thermoelectric."]}, "run_times": {"this_property": ["r²SCAN+SOC single point with band energies, 4 runs (9 atoms, 80 k-points): from 9 s (bands at 51 k-points) to 17 s (bands at 157 k-points) on 16 vCPUs (Intel Xeon), summing to 52 s.", "r²SCAN+SOC single point with band energies (9 atoms, 80 k-points, bands at 12 k-points): 13 s on 4 vCPUs (Intel Xeon).", "Gaussian-process model of a hybrid's correction to the bands, 3 runs: 1 to 2 s each on 4 vCPUs (AMD EPYC), summing to 4 s.", "HSE06+SOC single point with band energies, 2 runs (9 atoms, 48 k-points, light settings): 57 s (bands at 20 k-points) and 1.9 min (bands at 28 k-points) on 16 vCPUs (Intel Xeon).", "BoltzTraP2, band interpolation and Boltzmann transport (9 atoms, 7 bands, 328 irreducible k-points): 8 s on 4 vCPUs (AMD EPYC).", "BoltzTraP2, band interpolation and search for valleys (9 atoms, 7 bands, 328 irreducible k-points): 5 s on 4 vCPUs (AMD EPYC).", "Together these used 61 vCPU-minutes."]}}